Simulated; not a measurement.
{"formula": "TiO2", "space_group": "P4_2/mnm", "property": "the elastic constants, and the bulk, shear and Young's moduli", "method": {"name": "small strains, starting from the crystal as relaxed in PBE", "program": "our DFT code", "run_in": "PBE", "as_run": ["Our DFT code strained the relaxed crystal, in PBE."], "in_general": "The cell is strained slightly along each independent direction, its atoms are relaxed, and the elastic constants are read from the stresses, in the ground state's own method and magnetic order. The moduli are Hill's means for a dense polycrystal at 0 K. They say how a perfect crystal gives at first, and nothing of when it yields or breaks. Our DFT code, VASP or ABINIT gives the forces and stresses, and our own scripts fit the constants to them. Outside our DFT code they also relax the atoms, and they correct VASP's stress for its cutoff."}, "notes": ["Our DFT code strained the relaxed crystal, in PBE."], "values": {"bulk_modulus_in_GPa": 208, "shear_modulus_in_GPa": 110, "Young's_modulus_in_GPa": 279}, "structure": {"cell": {"a": 4.644, "c": 2.964}, "sites": [["Ti", "2a", 0, 0, 0], ["O", "4f", 0.3051, 0.3051, 0]], "relaxed_in": "PBE", "starting_structure": "a measured one from the Crystallography Open Database"}, "notes_on_the_results": {"notes": ["Elastic constants in GPa (atoms relaxed under strains of about 1%, x along a and y in the plane of a and b): C₁₁ = 258, C₁₂ = 168, C₁₃ = 148, C₃₃ = 474, C₄₄ = 115, C₆₆ = 212.", "A polycrystal, by Hill's mean: bulk modulus 208 GPa, shear modulus 110 GPa, Young's modulus 279 GPa, Poisson's ratio 0.28."]}, "run_times": {"this_calculation": ["Our DFT code, PBE relaxation in a fixed cell for the elastic constants, 4 runs (6 atoms, 300 k-points): from 6 s (3 steps) to 8 s (5 steps) on 4 vCPUs (Intel Xeon), summing to 28 s."]}}